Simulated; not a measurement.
{"formula": "K2CaPu3O12", "space_group": "P-1", "property": "Bader charges", "method": {"name": "r²SCAN+U (U = 1 eV on Pu), with Bader's analysis of the density", "program": "our DFT code", "known_error": "In our tests on over 100 crystals, our DFT code's and VASP's mean charges of an element differed by 0.01 e in the median, and by about 0.3 e at most, in perchlorates, where our DFT code's match a calculation with all the electrons."}, "notes": ["Sites are numbered by element in the order of the structure's list, and are given only where an element's atoms differ by 0.05 e or more.", "A Bader charge is not an oxidation state: in a salt it's usually smaller, and in an alloy it also counts how the atoms share the space.", "Our own script averages the atoms' charges, and gives any maximum of the density on a bond between two like atoms of a non-metal or metalloid to those atoms.", "The values leave out spin–orbit coupling.", "The remaining notes are on the crystal's structure and ground state.", "The crystal's structure is within 0.1 Å of space group C2/m.", "With spin–orbit coupling a gap in r²SCAN+U is usually too narrow, so it needn't be nearer the real one than the gap without.", "r²SCAN+U can choose the wrong magnetic order, or give one to a crystal that really has none.", "With a U, an order of the f orbitals can distort a crystal far more than it really does."], "caution": "The crystal's structure or ground state is in some doubt; see the notes after the results.", "values": {"mean_charges_e": {"K": 0.9, "Ca": 1.65, "Pu": 2.76, "O": -0.98}, "charges_of_unlike_sites_e": {"O1": -0.89, "O2": -1.1, "O3": -0.84, "O4": -1.1, "O5": -1.05, "O6": -0.89}, "mean_basin_volumes_Å3": {"K": 21.3, "Ca": 12.1, "Pu": 13.7, "O": 15.7}}, "structure": {"cell": {"a": 7.004, "b": 7.017, "c": 7.184, "alpha": 66.77, "beta": 66.84, "gamma": 68.02}, "sites": [["K", "2i", 0.4101, 0.4108, 0.3058], ["Ca", "1a", 0, 0, 0], ["Pu", "1b", 0, 0, 0.5], ["Pu", "1c", 0, 0.5, 0], ["Pu", "1d", 0.5, 0, 0], ["O", "2i", 0.0117, 0.3815, 0.8103], ["O", "2i", 0.1216, 0.7551, 0.7717], ["O", "2i", 0.154, 0.1605, 0.4783], ["O", "2i", 0.245, 0.8802, 0.2245], ["O", "2i", 0.3236, 0.3247, 0.9944], ["O", "2i", 0.3837, 0.013, 0.8077]], "relaxed_in": "r²SCAN+U (U = 1 eV on Pu)", "starting_structure": "a calculated one from the Alexandria database"}, "ground_state": {"method": "r²SCAN+U", "program": "our DFT code", "energy_above_hull_meV_per_atom": 61, "magnetic_order": "antiferromagnetic", "kind_of_order_is_decided_in_this_method": false}, "notes_on_the_results": {"notes": ["The remaining notes are on the crystal's structure and ground state.", "The crystal's relaxation began in space group R-3m with 18 atoms in the primitive cell, and didn't keep that symmetry.", "The ground state's moments on plutonium are the spins alone, without the orbital moments that spin–orbit coupling brings. The real moments on plutonium, and their order, may be quite different, or they may vanish.", "The magnetic order is undecided, since the lowest states are too close to rank with confidence.", "The ground state's band edges weren't searched for again with spin–orbit coupling, so its gap with that may be too wide."]}, "run_times": {"this_property": ["Our DFT code, r²SCAN+U single point with Bader charges (36 atoms, 72 k-points, spin-polarised): 3.1 min on 16 vCPUs (Intel Xeon)."]}}